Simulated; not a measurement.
{"series": "on Si(100)-(2×1), with one H on each dimer atom: a precursor of Al binds at Si–H and loses Me as CH₄", "what_changes": "the rest of the precursor", "about": "These values are gathered from the members' own records, and the series may have further members that aren't given here. A pair of members is compared in the methods that have both. The methods disagree on it if two put it in opposite orders, each by more than any stated margin, and it's otherwise too close to tell if one is within that margin. Signs are counted likewise. A percentage is null where the mean size is within the margin. Agreement between methods doesn't show that they're right.", "quantities": [{"quantity": "the barrier from the lowest earlier minimum on the surface to the saddle, in eV", "methods_and_checks": ["Plane-wave PAW DFT on slabs in VASP 6.6.1, with no zero-point terms. A learned potential proposed the structures, r²SCAN+rVV10 converged them, and any other method is a single point on those. This sort of step hasn't been checked against measurements. Where 17 of our saddles' energies from the gas were set against experiments, mostly for small molecules on silicon and metals, r²SCAN+rVV10 was off by 0.38 eV on average (70% of their mean size), and too low in 16. On the same structures the error was 0.30 eV (55%) in rev-vdW-DF2, 0.28 eV (51%) in RPBE. These checks, and any counts of repeated searches, are from calculations in our DFT code, another code. On our DFT code's structures for 81 cases, VASP's barriers and energies differed from that code's by a mean 0.016 eV in r²SCAN+rVV10 (1.4% of their mean size), by 0.009 eV or less in HSE06-D3(BJ) and RPBE (under 1%), and by 0.031 eV in rev-vdW-DF2 (3%). In the 38 quickest of 64 cases that were repeated whole, r²SCAN+rVV10's values differed by a median 0.013 eV (1%). But three of those searches ended with another path or site, and had values up to fourfold, or 1.5 eV, apart. RPBE has no dispersion term, so can put a state that dispersion binds, as it does a large adsorbed molecule, far too high. The methods' agreement is therefore also counted without it. A value “on a cluster” is a hybrid's on the slab, corrected to the named method on a cluster that is cut from it, and so isn't independent of that hybrid's."], "members": [{"member": "AlMeCl₂ monomer", "r²SCAN+rVV10": 1.29, "CCSD(T) on a cluster": 1.61, "HSE06-D3(BJ)": 1.34, "rev-vdW-DF2": 1.29, "RPBE": 1.35, "ωB97M-V on a cluster": 1.66}, {"member": "AlMe₂Cl monomer", "r²SCAN+rVV10": 1.09, "CCSD(T) on a cluster": 1.42, "HSE06-D3(BJ)": 1.15, "rev-vdW-DF2": 1.08, "RPBE": 1.16, "ωB97M-V on a cluster": 1.46}, {"member": "Al₂Me₆", "r²SCAN+rVV10": 1.61, "HSE06-D3(BJ)": 1.58, "rev-vdW-DF2": 1.56, "RPBE": 1.85, "ωB97M-V on a cluster": 1.88}], "agreement": {"margin": 0.03, "all methods but CCSD(T) on a cluster and RPBE and ωB97M-V on a cluster": {"on_each_member's_sign": {"agree": 3, "disagree": 0}, "on_each_pair's_order": {"agree": 3, "disagree": 0}}, "all methods": {"on_each_member's_sign": {"agree": 3, "disagree": 0}, "on_each_pair's_order": {"agree": 3, "disagree": 0}}, "HSE06-D3(BJ) against r²SCAN+rVV10": {"on_each_member's_sign": {"agree": 3, "disagree": 0}, "on_each_pair's_order": {"agree": 3, "disagree": 0}, "mean_difference": 0.0267, "mean_absolute_difference_as_percent_of_the_mean_size": 3.5, "mean_absolute_difference_in_changes_between_members_as_percent_of_their_mean_size": 17.3}, "rev-vdW-DF2 against r²SCAN+rVV10": {"on_each_member's_sign": {"agree": 3, "disagree": 0}, "on_each_pair's_order": {"agree": 3, "disagree": 0}, "mean_difference": -0.02, "mean_absolute_difference_as_percent_of_the_mean_size": 1.5, "mean_absolute_difference_in_changes_between_members_as_percent_of_their_mean_size": 9.6}, "RPBE against r²SCAN+rVV10": {"on_each_member's_sign": {"agree": 3, "disagree": 0}, "on_each_pair's_order": {"agree": 3, "disagree": 0}, "mean_difference": 0.123, "mean_absolute_difference_as_percent_of_the_mean_size": 9.3, "mean_absolute_difference_in_changes_between_members_as_percent_of_their_mean_size": 34.6}, "ωB97M-V on a cluster against r²SCAN+rVV10": {"on_each_member's_sign": {"agree": 3, "disagree": 0}, "on_each_pair's_order": {"agree": 3, "disagree": 0}, "mean_difference": 0.337, "mean_absolute_difference_as_percent_of_the_mean_size": 25.3, "mean_absolute_difference_in_changes_between_members_as_percent_of_their_mean_size": 19.2}, "CCSD(T) on a cluster against r²SCAN+rVV10": {"on_each_member's_sign": {"agree": 2, "disagree": 0}, "on_each_pair's_order": {"agree": 1, "disagree": 0}, "mean_difference": 0.325, "mean_absolute_difference_as_percent_of_the_mean_size": 27.3, "mean_absolute_difference_in_changes_between_members_as_percent_of_their_mean_size": 5.0}}}, {"quantity": "the largest rise on the whole way from the reactants to the products, any desorption included, in eV", "methods_and_checks": ["Plane-wave PAW DFT on slabs in VASP 6.6.1, with no zero-point terms. A learned potential proposed the structures, r²SCAN+rVV10 converged them, and any other method is a single point on those. This sort of step hasn't been checked against measurements. Where 17 of our saddles' energies from the gas were set against experiments, mostly for small molecules on silicon and metals, r²SCAN+rVV10 was off by 0.38 eV on average (70% of their mean size), and too low in 16. On the same structures the error was 0.30 eV (55%) in rev-vdW-DF2, 0.28 eV (51%) in RPBE. These checks, and any counts of repeated searches, are from calculations in our DFT code, another code. On our DFT code's structures for 81 cases, VASP's barriers and energies differed from that code's by a mean 0.016 eV in r²SCAN+rVV10 (1.4% of their mean size), by 0.009 eV or less in HSE06-D3(BJ) and RPBE (under 1%), and by 0.031 eV in rev-vdW-DF2 (3%). In the 38 quickest of 64 cases that were repeated whole, r²SCAN+rVV10's values differed by a median 0.013 eV (1%). But three of those searches ended with another path or site, and had values up to fourfold, or 1.5 eV, apart. RPBE has no dispersion term, so can put a state that dispersion binds, as it does a large adsorbed molecule, far too high. The methods' agreement is therefore also counted without it. A value “on a cluster” is a hybrid's on the slab, corrected to the named method on a cluster that is cut from it, and so isn't independent of that hybrid's."], "members": [{"member": "AlMeCl₂ monomer", "r²SCAN+rVV10": 1.29, "CCSD(T) on a cluster": 1.61, "HSE06-D3(BJ)": 1.34, "rev-vdW-DF2": 1.29, "RPBE": 1.47, "ωB97M-V on a cluster": 1.66}, {"member": "AlMe₂Cl monomer", "r²SCAN+rVV10": 1.09, "CCSD(T) on a cluster": 1.42, "HSE06-D3(BJ)": 1.15, "rev-vdW-DF2": 1.08, "RPBE": 1.35, "ωB97M-V on a cluster": 1.46}, {"member": "Al₂Me₆", "r²SCAN+rVV10": 1.61, "HSE06-D3(BJ)": 1.58, "rev-vdW-DF2": 1.56, "RPBE": 2.24, "ωB97M-V on a cluster": 1.88}], "agreement": {"margin": 0.03, "all methods but CCSD(T) on a cluster and RPBE and ωB97M-V on a cluster": {"on_each_member's_sign": {"agree": 3, "disagree": 0}, "on_each_pair's_order": {"agree": 3, "disagree": 0}}, "all methods": {"on_each_member's_sign": {"agree": 3, "disagree": 0}, "on_each_pair's_order": {"agree": 3, "disagree": 0}}, "HSE06-D3(BJ) against r²SCAN+rVV10": {"on_each_member's_sign": {"agree": 3, "disagree": 0}, "on_each_pair's_order": {"agree": 3, "disagree": 0}, "mean_difference": 0.0267, "mean_absolute_difference_as_percent_of_the_mean_size": 3.5, "mean_absolute_difference_in_changes_between_members_as_percent_of_their_mean_size": 17.3}, "rev-vdW-DF2 against r²SCAN+rVV10": {"on_each_member's_sign": {"agree": 3, "disagree": 0}, "on_each_pair's_order": {"agree": 3, "disagree": 0}, "mean_difference": -0.02, "mean_absolute_difference_as_percent_of_the_mean_size": 1.5, "mean_absolute_difference_in_changes_between_members_as_percent_of_their_mean_size": 9.6}, "RPBE against r²SCAN+rVV10": {"on_each_member's_sign": {"agree": 3, "disagree": 0}, "on_each_pair's_order": {"agree": 3, "disagree": 0}, "mean_difference": 0.357, "mean_absolute_difference_as_percent_of_the_mean_size": 26.8, "mean_absolute_difference_in_changes_between_members_as_percent_of_their_mean_size": 86.5}, "ωB97M-V on a cluster against r²SCAN+rVV10": {"on_each_member's_sign": {"agree": 3, "disagree": 0}, "on_each_pair's_order": {"agree": 3, "disagree": 0}, "mean_difference": 0.337, "mean_absolute_difference_as_percent_of_the_mean_size": 25.3, "mean_absolute_difference_in_changes_between_members_as_percent_of_their_mean_size": 19.2}, "CCSD(T) on a cluster against r²SCAN+rVV10": {"on_each_member's_sign": {"agree": 2, "disagree": 0}, "on_each_pair's_order": {"agree": 1, "disagree": 0}, "mean_difference": 0.325, "mean_absolute_difference_as_percent_of_the_mean_size": 27.3, "mean_absolute_difference_in_changes_between_members_as_percent_of_their_mean_size": 5.0}}}, {"quantity": "the saddle's energy from the gas, in eV", "methods_and_checks": ["Plane-wave PAW DFT on slabs in VASP 6.6.1, with no zero-point terms. A learned potential proposed the structures, r²SCAN+rVV10 converged them, and any other method is a single point on those. This sort of step hasn't been checked against measurements. Where 17 of our saddles' energies from the gas were set against experiments, mostly for small molecules on silicon and metals, r²SCAN+rVV10 was off by 0.38 eV on average (70% of their mean size), and too low in 16. On the same structures the error was 0.30 eV (55%) in rev-vdW-DF2, 0.28 eV (51%) in RPBE. These checks, and any counts of repeated searches, are from calculations in our DFT code, another code. On our DFT code's structures for 81 cases, VASP's barriers and energies differed from that code's by a mean 0.016 eV in r²SCAN+rVV10 (1.4% of their mean size), by 0.009 eV or less in HSE06-D3(BJ) and RPBE (under 1%), and by 0.031 eV in rev-vdW-DF2 (3%). In the 38 quickest of 64 cases that were repeated whole, r²SCAN+rVV10's values differed by a median 0.013 eV (1%). But three of those searches ended with another path or site, and had values up to fourfold, or 1.5 eV, apart. RPBE has no dispersion term, so can put a state that dispersion binds, as it does a large adsorbed molecule, far too high. The methods' agreement is therefore also counted without it. A value “on a cluster” is a hybrid's on the slab, corrected to the named method on a cluster that is cut from it, and so isn't independent of that hybrid's."], "members": [{"member": "AlMeCl₂ monomer", "r²SCAN+rVV10": 0.62, "CCSD(T) on a cluster": 0.9, "HSE06-D3(BJ)": 0.54, "rev-vdW-DF2": 0.63, "RPBE": 1.47, "ωB97M-V on a cluster": 0.93}, {"member": "AlMe₂Cl monomer", "r²SCAN+rVV10": 0.51, "CCSD(T) on a cluster": 0.78, "HSE06-D3(BJ)": 0.43, "rev-vdW-DF2": 0.49, "RPBE": 1.35, "ωB97M-V on a cluster": 0.81}, {"member": "Al₂Me₆", "r²SCAN+rVV10": 1.12, "HSE06-D3(BJ)": 0.93, "rev-vdW-DF2": 1.04, "RPBE": 2.24, "ωB97M-V on a cluster": 1.28}], "agreement": {"margin": 0.03, "all methods but CCSD(T) on a cluster and RPBE and ωB97M-V on a cluster": {"on_each_member's_sign": {"agree": 3, "disagree": 0}, "on_each_pair's_order": {"agree": 3, "disagree": 0}}, "all methods": {"on_each_member's_sign": {"agree": 3, "disagree": 0}, "on_each_pair's_order": {"agree": 3, "disagree": 0}}, "HSE06-D3(BJ) against r²SCAN+rVV10": {"on_each_member's_sign": {"agree": 3, "disagree": 0}, "on_each_pair's_order": {"agree": 3, "disagree": 0}, "mean_difference": -0.117, "mean_absolute_difference_as_percent_of_the_mean_size": 15.6, "mean_absolute_difference_in_changes_between_members_as_percent_of_their_mean_size": 18.0}, "rev-vdW-DF2 against r²SCAN+rVV10": {"on_each_member's_sign": {"agree": 3, "disagree": 0}, "on_each_pair's_order": {"agree": 3, "disagree": 0}, "mean_difference": -0.03, "mean_absolute_difference_as_percent_of_the_mean_size": 4.9, "mean_absolute_difference_in_changes_between_members_as_percent_of_their_mean_size": 14.8}, "RPBE against r²SCAN+rVV10": {"on_each_member's_sign": {"agree": 3, "disagree": 0}, "on_each_pair's_order": {"agree": 3, "disagree": 0}, "mean_difference": 0.937, "mean_absolute_difference_as_percent_of_the_mean_size": 124.9, "mean_absolute_difference_in_changes_between_members_as_percent_of_their_mean_size": 45.9}, "ωB97M-V on a cluster against r²SCAN+rVV10": {"on_each_member's_sign": {"agree": 3, "disagree": 0}, "on_each_pair's_order": {"agree": 3, "disagree": 0}, "mean_difference": 0.257, "mean_absolute_difference_as_percent_of_the_mean_size": 34.2, "mean_absolute_difference_in_changes_between_members_as_percent_of_their_mean_size": 24.6}, "CCSD(T) on a cluster against r²SCAN+rVV10": {"on_each_member's_sign": {"agree": 2, "disagree": 0}, "on_each_pair's_order": {"agree": 1, "disagree": 0}, "mean_difference": 0.275, "mean_absolute_difference_as_percent_of_the_mean_size": 48.7, "mean_absolute_difference_in_changes_between_members_as_percent_of_their_mean_size": 9.1}}}, {"quantity": "the adsorption energy, in eV", "methods_and_checks": ["Plane-wave PAW DFT on slabs in VASP 6.6.1, with no zero-point terms. A learned potential proposed the structures, r²SCAN+rVV10 converged them, and any other method is a single point on those. This sort of step hasn't been checked against measurements. Where 17 of our saddles' energies from the gas were set against experiments, mostly for small molecules on silicon and metals, r²SCAN+rVV10 was off by 0.38 eV on average (70% of their mean size), and too low in 16. On the same structures the error was 0.30 eV (55%) in rev-vdW-DF2, 0.28 eV (51%) in RPBE. These checks, and any counts of repeated searches, are from calculations in our DFT code, another code. On our DFT code's structures for 81 cases, VASP's barriers and energies differed from that code's by a mean 0.016 eV in r²SCAN+rVV10 (1.4% of their mean size), by 0.009 eV or less in HSE06-D3(BJ) and RPBE (under 1%), and by 0.031 eV in rev-vdW-DF2 (3%). In the 38 quickest of 64 cases that were repeated whole, r²SCAN+rVV10's values differed by a median 0.013 eV (1%). But three of those searches ended with another path or site, and had values up to fourfold, or 1.5 eV, apart. RPBE has no dispersion term, so can put a state that dispersion binds, as it does a large adsorbed molecule, far too high. The methods' agreement is therefore also counted without it. A value “on a cluster” is a hybrid's on the slab, corrected to the named method on a cluster that is cut from it, and so isn't independent of that hybrid's."], "members": [{"member": "AlMeCl₂ monomer", "r²SCAN+rVV10": -0.67, "CCSD(T) on a cluster": -0.71, "HSE06-D3(BJ)": -0.8, "rev-vdW-DF2": -0.66, "RPBE": 0.13, "ωB97M-V on a cluster": -0.73}, {"member": "AlMe₂Cl monomer", "r²SCAN+rVV10": -0.58, "CCSD(T) on a cluster": -0.64, "HSE06-D3(BJ)": -0.71, "rev-vdW-DF2": -0.59, "RPBE": 0.19, "ωB97M-V on a cluster": -0.65}, {"member": "Al₂Me₆", "r²SCAN+rVV10": -0.49, "HSE06-D3(BJ)": -0.64, "rev-vdW-DF2": -0.52, "RPBE": 0.39, "ωB97M-V on a cluster": -0.6}], "agreement": {"margin": 0.03, "all methods but CCSD(T) on a cluster and RPBE and ωB97M-V on a cluster": {"on_each_member's_sign": {"agree": 3, "disagree": 0}, "on_each_pair's_order": {"agree": 3, "disagree": 0}}, "all methods": {"on_each_member's_sign": {"agree": 0, "disagree": 3}, "on_each_pair's_order": {"agree": 3, "disagree": 0}}, "HSE06-D3(BJ) against r²SCAN+rVV10": {"on_each_member's_sign": {"agree": 3, "disagree": 0}, "on_each_pair's_order": {"agree": 3, "disagree": 0}, "mean_difference": -0.137, "mean_absolute_difference_as_percent_of_the_mean_size": 23.6, "mean_absolute_difference_in_changes_between_members_as_percent_of_their_mean_size": 11.1}, "rev-vdW-DF2 against r²SCAN+rVV10": {"on_each_member's_sign": {"agree": 3, "disagree": 0}, "on_each_pair's_order": {"agree": 3, "disagree": 0}, "mean_difference": -0.01, "mean_absolute_difference_as_percent_of_the_mean_size": 2.9, "mean_absolute_difference_in_changes_between_members_as_percent_of_their_mean_size": 22.2}, "RPBE against r²SCAN+rVV10": {"on_each_member's_sign": {"agree": 0, "disagree": 3}, "on_each_pair's_order": {"agree": 3, "disagree": 0}, "mean_difference": 0.817, "mean_absolute_difference_as_percent_of_the_mean_size": 140.8, "mean_absolute_difference_in_changes_between_members_as_percent_of_their_mean_size": 61.1}, "ωB97M-V on a cluster against r²SCAN+rVV10": {"on_each_member's_sign": {"agree": 3, "disagree": 0}, "on_each_pair's_order": {"agree": 3, "disagree": 0}, "mean_difference": -0.08, "mean_absolute_difference_as_percent_of_the_mean_size": 13.8, "mean_absolute_difference_in_changes_between_members_as_percent_of_their_mean_size": 27.8}, "CCSD(T) on a cluster against r²SCAN+rVV10": {"on_each_member's_sign": {"agree": 2, "disagree": 0}, "on_each_pair's_order": {"agree": 1, "disagree": 0}, "mean_difference": -0.05, "mean_absolute_difference_as_percent_of_the_mean_size": 8.0, "mean_absolute_difference_in_changes_between_members_as_percent_of_their_mean_size": 22.2}}}, {"quantity": "the reaction energy, in eV", "methods_and_checks": ["Plane-wave PAW DFT on slabs in VASP 6.6.1, with no zero-point terms. A learned potential proposed the structures, r²SCAN+rVV10 converged them, and any other method is a single point on those. This sort of step hasn't been checked against measurements. Where 17 of our saddles' energies from the gas were set against experiments, mostly for small molecules on silicon and metals, r²SCAN+rVV10 was off by 0.38 eV on average (70% of their mean size), and too low in 16. On the same structures the error was 0.30 eV (55%) in rev-vdW-DF2, 0.28 eV (51%) in RPBE. These checks, and any counts of repeated searches, are from calculations in our DFT code, another code. On our DFT code's structures for 81 cases, VASP's barriers and energies differed from that code's by a mean 0.016 eV in r²SCAN+rVV10 (1.4% of their mean size), by 0.009 eV or less in HSE06-D3(BJ) and RPBE (under 1%), and by 0.031 eV in rev-vdW-DF2 (3%). In the 38 quickest of 64 cases that were repeated whole, r²SCAN+rVV10's values differed by a median 0.013 eV (1%). But three of those searches ended with another path or site, and had values up to fourfold, or 1.5 eV, apart. RPBE has no dispersion term, so can put a state that dispersion binds, as it does a large adsorbed molecule, far too high. The methods' agreement is therefore also counted without it. A value “on a cluster” is a hybrid's on the slab, corrected to the named method on a cluster that is cut from it, and so isn't independent of that hybrid's."], "members": [{"member": "AlMeCl₂ monomer", "r²SCAN+rVV10": -0.59, "CCSD(T) on a cluster": -0.68, "HSE06-D3(BJ)": -0.79, "rev-vdW-DF2": -0.65, "RPBE": -0.32, "ωB97M-V on a cluster": -0.6}, {"member": "AlMe₂Cl monomer", "r²SCAN+rVV10": -0.62, "CCSD(T) on a cluster": -0.69, "HSE06-D3(BJ)": -0.8, "rev-vdW-DF2": -0.68, "RPBE": -0.36, "ωB97M-V on a cluster": -0.61}, {"member": "Al₂Me₆", "r²SCAN+rVV10": -0.83, "HSE06-D3(BJ)": -1.07, "rev-vdW-DF2": -0.89, "RPBE": -0.14, "ωB97M-V on a cluster": -0.86}], "agreement": {"margin": 0.03, "all methods but CCSD(T) on a cluster and RPBE and ωB97M-V on a cluster": {"on_each_member's_sign": {"agree": 3, "disagree": 0}, "on_each_pair's_order": {"agree": 2, "disagree": 0, "too_close_to_tell": 1}}, "all methods": {"on_each_member's_sign": {"agree": 3, "disagree": 0}, "on_each_pair's_order": {"agree": 0, "disagree": 2, "too_close_to_tell": 1}}, "HSE06-D3(BJ) against r²SCAN+rVV10": {"on_each_member's_sign": {"agree": 3, "disagree": 0}, "on_each_pair's_order": {"agree": 2, "disagree": 0, "too_close_to_tell": 1}, "mean_difference": -0.207, "mean_absolute_difference_as_percent_of_the_mean_size": 30.4, "mean_absolute_difference_in_changes_between_members_as_percent_of_their_mean_size": 25.0}, "rev-vdW-DF2 against r²SCAN+rVV10": {"on_each_member's_sign": {"agree": 3, "disagree": 0}, "on_each_pair's_order": {"agree": 2, "disagree": 0, "too_close_to_tell": 1}, "mean_difference": -0.06, "mean_absolute_difference_as_percent_of_the_mean_size": 8.8, "mean_absolute_difference_in_changes_between_members_as_percent_of_their_mean_size": 0.0}, "RPBE against r²SCAN+rVV10": {"on_each_member's_sign": {"agree": 3, "disagree": 0}, "on_each_pair's_order": {"agree": 0, "disagree": 2, "too_close_to_tell": 1}, "mean_difference": 0.407, "mean_absolute_difference_as_percent_of_the_mean_size": 59.8, "mean_absolute_difference_in_changes_between_members_as_percent_of_their_mean_size": 179.2}, "ωB97M-V on a cluster against r²SCAN+rVV10": {"on_each_member's_sign": {"agree": 3, "disagree": 0}, "on_each_pair's_order": {"agree": 2, "disagree": 0, "too_close_to_tell": 1}, "mean_difference": -0.01, "mean_absolute_difference_as_percent_of_the_mean_size": 2.5, "mean_absolute_difference_in_changes_between_members_as_percent_of_their_mean_size": 16.7}, "CCSD(T) on a cluster against r²SCAN+rVV10": {"on_each_member's_sign": {"agree": 2, "disagree": 0}, "on_each_pair's_order": {"agree": 0, "disagree": 0, "too_close_to_tell": 1}, "mean_difference": -0.08, "mean_absolute_difference_as_percent_of_the_mean_size": 13.2, "mean_absolute_difference_in_changes_between_members_as_percent_of_their_mean_size": 66.7}}}]}